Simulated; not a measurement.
{"material": "amorphous SiO₂/largely crystalline HfO₂ with an oxide layer of 75% Ge and 25% Ta", "family": "dipole layers between amorphous silica and largely crystalline hafnia", "design": {"dopant": "Ta", "codopant": "Ge", "share": 75}, "added_cations_1e14_per_cm2": {"Ge": 5.44, "Ta": 1.81}, "method": "Learned potentials made this structure. NEP89 quenched the two films, and PET-MAD relaxed them, and then, with every mass set to 25 u, melted the middle of the stack at 5000 K, held it at 3200 K for 4.5 ps, cooled it to 1400 K in 9 ps and then to 100 K, and relaxed it. r²SCAN at 500 eV (PAW, Γ point, dipole correction) then relaxed it for up to 12 steps, towards 0.12 eV/Å. Atoms tagged 0 stayed where the potentials put them, and those tagged 2 moved as one body. The undoped stacks' and crystalline oxides' values were calculated beforehand in the DFT code, with the same PAW files. A threshold shift is the vacuum step of a blank, which is the same stack with a layer of HfO₂, less this stack's.", "check_against_measurements": "This method missed its check: for six elements, differences between mean shifts were 0.32 V off, where 0.25 was allowed and predicting no change gives 0.44. That supports a large change's direction, and not its size. The other quantities are unchecked. No measured shift was compared for Ge.", "limits": "There is no silicon channel, gate metal or fixed charge, and the layer was put at the interface by hand. The potentials have no explicit long-range electrostatics. PET-MAD's energies favour large dipoles more than r²SCAN's do, so it probably exaggerates differences between layers. The slab's free faces can set its gap. The melt's height is fixed by an assumed volume for each oxide, which the added thickness mostly repeats.", "note": "This is one small glass. Its step scatters from glass to glass by 0.6 to 1.2 V, depending on the layer, so only the mean of many is a prediction. A state's shares are as the DFT code divides it among the atoms, and another division would give other shares.", "zero_of_the_shifts": "The blank only adds HfO₂ to HfO₂, which should shift nothing, yet its vacuum step lies 0.26 ± 0.05 V from that of the stack with no layer, for an unknown cause. So the zero of these shifts is unsure by about that much, and those from the blank were mostly more negative than the measured ones. This layer's mean shift is negative from the blank and positive from the stack with no layer, so the calculation doesn't show which way it moves a threshold.", "threshold_shift_of_all_cells_V": {"mean": -0.209, "standard_error": 0.072, "cells": 126, "mean_from_the_stack_with_no_layer": 0.06}, "r2SCAN": {"vacuum_step_hafnia_less_silica_eV": -1.856, "slab_gap_eV": 3.853, "highest_filled_state_shares": {"O": 0.94, "Si": 0.01, "Hf": 0.03, "Ta": 0.01, "Ge": 0.0}, "lowest_empty_state_shares": {"O": 0.42, "Si": 0.0, "Hf": 0.54, "Ta": 0.0, "Ge": 0.03}, "threshold_shift_V": 0.802, "largest_force_left_eV_per_angstrom": 0.106, "dopants": {"Ge": {"effective_coordination_number": 4.04, "oxygen_bond_angstrom": 1.776, "share_of_its_oxygens_on_Si": 0.27, "share_of_its_oxygens_on_Hf": 0.59}, "Ta": {"effective_coordination_number": 5.16, "oxygen_bond_angstrom": 1.946, "share_of_its_oxygens_on_Si": 0.36, "share_of_its_oxygens_on_Hf": 0.55}}, "Si_O_Si_bridges": 43, "oxygens_on_one_Si": 10, "O_O_bonds": 0}, "structure_from_the_learned_potentials": {"cell_angstrom": [10.5, 10.5, 29.0], "elements": "O Si O O O Si Si Si Si O O Si O O Si O O Si O O O Si O O O O O Si Si Si O O O O O Si O Si O Si O O O Si Si O O O Si Si O O Si O Si O O O O O O Si O O Si O O O O O O Si Hf O O Hf O Hf O Hf O O Hf O Hf O O O O O Hf Hf Hf O O Hf O O O Hf O Hf O Hf O O O O Hf Hf Hf Hf O Hf O O O Hf O O O O O Hf O Hf O O O O Hf O O O O Hf O O O O O Hf O O O O O O O Ta O O O O Ge Ge O Ge O Ge Ta O Ge O O O O O Ge", "tags": "0001011010000111101011011110001101000101110000011001111010000110010101112222112111222211111122212211222211112211122221122121221111122111212222111111111111111111111111111", "positions_angstrom": [[9.705, 2.914, 5.147], [5.353, 4.503, 6.558], [2.316, 9.972, 5.672], [6.289, 3.655, 10.422], [0.91, 6.389, 7.488], [0.126, 7.084, 10.783], [5.407, 10.472, 11.471], [0.956, 6.766, 5.888], [4.001, 7.155, 12.462], [6.154, 0.969, 7.754], [7.594, 1.298, 5.585], [10.492, 2.656, 8.298], [0.578, 3.699, 7.202], [7.482, 8.405, 10.316], [5.209, 2.559, 10.842], [1.436, 7.31, 9.832], [2.266, 10.003, 10.07], [9.18, 1.547, 5.924], [5.346, 10.027, 9.893], [6.654, 5.392, 6.179], [1.753, 3.515, 11.969], [2.585, 9.772, 11.679], [1.204, 1.643, 8.675], [1.263, 10.334, 12.449], [7.276, 7.058, 12.695], [6.094, 1.416, 11.552], [0.324, 5.681, 11.572], [7.882, 5.614, 7.184], [3.874, 9.891, 6.208], [2.011, 6.292, 8.673], [4.898, 7.217, 13.808], [6.675, 6.146, 9.912], [5.508, 2.968, 6.041], [3.271, 5.71, 12.303], [10.183, 0.298, 5.574], [0.75, 9.684, 6.137], [4.953, 0.424, 5.506], [7.902, 7.128, 9.444], [9.308, 1.839, 7.522], [3.134, 4.129, 12.606], [10.266, 0.006, 10.23], [4.264, 3.257, 11.902], [0.666, 5.363, 5.065], [6.073, 1.426, 6.188], [3.725, 6.947, 6.371], [9.153, 5.271, 6.34], [5.13, 4.514, 8.179], [2.096, 4.846, 9.413], [8.319, 0.091, 14.112], [10.303, 4.247, 5.881], [4.221, 5.457, 5.913], [10.206, 3.428, 9.727], [1.03, 0.066, 9.155], [10.253, 8.35, 11.715], [6.344, 4.707, 9.26], [3.804, 10.355, 7.773], [9.229, 0.206, 12.77], [2.442, 7.147, 5.435], [4.506, 8.368, 6.134], [0.769, 9.697, 7.771], [0.193, 8.203, 5.672], [6.527, 7.955, 11.567], [6.254, 9.398, 12.296], [7.91, 7.113, 7.835], [4.909, 0.551, 8.722], [2.818, 8.256, 12.21], [7.689, 4.542, 8.405], [4.448, 1.907, 9.541], [3.37, 6.848, 7.967], [3.896, 0.139, 12.014], [9.395, 6.728, 9.806], [10.306, 9.985, 11.79], [0.734, 6.383, 23.496], [0.725, 2.38, 21.928], [0.734, 4.906, 22.112], [4.232, 1.129, 23.508], [10.393, 10.391, 17.671], [9.705, 8.399, 17.157], [2.483, 5.232, 23.928], [3.905, 1.939, 19.7], [0.192, 8.842, 15.408], [3.374, 3.92, 14.212], [5.981, 3.792, 22.402], [5.984, 10.48, 23.935], [0.73, 1.126, 23.508], [7.73, 10.159, 22.114], [1.748, 1.259, 19.608], [2.496, 3.533, 20.314], [2.627, 8.849, 20.234], [9.408, 6.285, 20.293], [7.565, 2.491, 19.555], [4.318, 7.746, 19.806], [7.732, 6.382, 23.499], [4.228, 7.629, 21.921], [0.732, 10.161, 22.107], [0.245, 4.795, 16.835], [2.48, 2.422, 23.883], [7.727, 2.382, 21.923], [6.924, 0.927, 14.171], [1.725, 9.966, 18.786], [5.984, 7.672, 23.876], [7.731, 1.13, 23.507], [4.233, 10.157, 22.12], [2.482, 3.79, 22.407], [5.871, 1.359, 19.787], [4.936, 8.484, 18.054], [7.897, 8.442, 18.423], [6.446, 3.476, 15.347], [5.981, 9.044, 22.404], [9.481, 9.046, 22.393], [4.366, 9.91, 16.566], [0.642, 2.927, 19.689], [3.72, 0.384, 18.391], [4.232, 6.376, 23.503], [2.475, 7.675, 23.874], [9.474, 2.426, 23.884], [7.727, 7.632, 21.914], [0.672, 6.68, 19.697], [4.403, 3.467, 18.561], [9.483, 5.237, 23.926], [4.231, 4.906, 22.113], [5.771, 8.513, 15.811], [9.482, 7.677, 23.864], [6.543, 7.257, 17.415], [4.228, 2.378, 21.923], [2.48, 9.043, 22.399], [2.939, 6.196, 19.272], [4.0, 5.662, 16.759], [7.373, 2.789, 17.513], [5.804, 9.057, 20.392], [7.555, 5.682, 20.051], [9.483, 10.482, 23.924], [5.982, 5.23, 23.927], [0.263, 8.54, 19.143], [2.262, 3.905, 17.022], [6.872, 10.105, 19.067], [2.477, 10.48, 23.927], [9.261, 3.523, 20.254], [7.731, 4.909, 22.111], [0.734, 7.631, 21.91], [5.979, 2.423, 23.878], [9.48, 3.794, 22.407], [6.418, 4.018, 20.314], [7.96, 9.058, 14.3], [1.341, 5.545, 15.318], [6.539, 5.942, 15.71], [5.032, 7.417, 11.234], [8.417, 0.704, 19.509], [7.618, 5.413, 18.013], [6.79, 7.519, 14.523], [6.464, 0.182, 17.201], [8.899, 0.925, 15.508], [0.75, 4.754, 18.884], [2.359, 9.211, 17.054], [2.914, 4.867, 15.574], [3.337, 4.788, 18.235], [10.421, 2.654, 17.591], [10.318, 1.23, 16.546], [0.059, 6.657, 17.598], [7.447, 4.435, 16.451], [6.478, 1.665, 15.872], [3.276, 9.668, 14.809], [0.928, 4.312, 10.654], [9.083, 4.453, 15.86], [4.696, 1.311, 15.824], [8.206, 7.537, 16.148], [5.909, 6.574, 19.416], [1.247, 0.99, 15.561], [1.67, 9.742, 15.407]]}, "structure_after_r2SCAN": {"cell_angstrom": [10.5, 10.5, 29.0], "elements": "O Si O O O Si Si Si Si O O Si O O Si O O Si O O O Si O O O O O Si Si Si O O O O O Si O Si O Si O O O Si Si O O O Si Si O O Si O Si O O O O O O Si O O Si O O O O O O Si Hf O O Hf O Hf O Hf O O Hf O Hf O O O O O Hf Hf Hf O O Hf O O O Hf O Hf O Hf O O O O Hf Hf Hf Hf O Hf O O O Hf O O O O O Hf O Hf O O O O Hf O O O O Hf O O O O O Hf O O O O O O O Ta O O O O Ge Ge O Ge O Ge Ta O Ge O O O O O Ge", "tags": "0001011010000111101011011110001101000101110000011001111010000110010101112222112111222211111122212211222211112211122221122121221111122111212222111111111111111111111111111", "positions_angstrom": [[9.705, 2.914, 5.147], [5.353, 4.503, 6.558], [2.316, 9.972, 5.672], [6.283, 3.594, 10.415], [0.91, 6.389, 7.488], [0.096, 7.036, 10.77], [5.292, 10.4, 11.475], [0.956, 6.766, 5.888], [3.808, 7.063, 12.307], [6.154, 0.969, 7.754], [7.594, 1.298, 5.585], [10.492, 2.656, 8.298], [0.578, 3.699, 7.202], [7.399, 8.359, 10.301], [5.184, 2.52, 10.854], [1.402, 7.29, 9.827], [2.196, 10.006, 10.072], [9.18, 1.547, 5.924], [5.28, 10.0, 9.888], [6.654, 5.392, 6.179], [1.693, 3.397, 11.893], [2.458, 9.74, 11.676], [1.204, 1.643, 8.675], [1.111, 10.287, 12.425], [7.062, 6.891, 12.594], [6.01, 1.335, 11.567], [0.29, 5.636, 11.563], [7.882, 5.614, 7.184], [3.874, 9.891, 6.208], [2.011, 6.292, 8.673], [4.675, 7.071, 13.66], [6.667, 6.107, 9.931], [5.508, 2.968, 6.041], [3.094, 5.614, 12.168], [10.183, 0.298, 5.574], [0.75, 9.684, 6.137], [4.953, 0.424, 5.506], [7.886, 7.101, 9.44], [9.308, 1.839, 7.522], [3.038, 4.049, 12.557], [10.183, -0.019, 10.19], [4.247, 3.233, 11.917], [0.666, 5.363, 5.065], [6.073, 1.426, 6.188], [3.725, 6.947, 6.371], [9.153, 5.271, 6.34], [5.13, 4.514, 8.179], [2.08, 4.837, 9.4], [8.032, -0.122, 14.007], [10.303, 4.247, 5.881], [4.221, 5.457, 5.913], [10.166, 3.426, 9.708], [0.98, 0.07, 9.147], [10.164, 8.293, 11.68], [6.342, 4.665, 9.266], [3.804, 10.355, 7.773], [9.005, 0.028, 12.707], [2.442, 7.147, 5.435], [4.506, 8.368, 6.134], [0.769, 9.697, 7.771], [0.193, 8.203, 5.672], [6.357, 7.816, 11.453], [6.074, 9.236, 12.241], [7.91, 7.113, 7.835], [4.909, 0.551, 8.722], [2.652, 8.191, 12.116], [7.689, 4.542, 8.405], [4.426, 1.894, 9.542], [3.37, 6.848, 7.967], [3.786, 0.069, 12.046], [9.368, 6.675, 9.796], [10.168, 9.922, 11.739], [0.224, 6.001, 23.36], [0.216, 1.998, 21.792], [0.224, 4.524, 21.976], [3.722, 0.747, 23.373], [9.963, 10.113, 17.554], [9.242, 8.117, 17.066], [1.974, 4.85, 23.792], [3.432, 1.581, 19.584], [-0.23, 8.529, 15.324], [3.195, 3.877, 14.174], [5.471, 3.41, 22.266], [5.474, 10.098, 23.799], [0.22, 0.744, 23.372], [7.22, 9.777, 21.978], [1.29, 0.932, 19.503], [2.024, 3.209, 20.158], [2.113, 8.473, 20.103], [8.91, 5.962, 20.143], [7.075, 2.127, 19.418], [3.837, 7.425, 19.66], [7.222, 6.0, 23.363], [3.718, 7.247, 21.785], [0.222, 9.779, 21.971], [-0.094, 4.562, 16.71], [1.971, 2.04, 23.747], [7.217, 2.0, 21.787], [6.597, 0.654, 14.055], [1.248, 9.641, 18.673], [5.474, 7.29, 23.74], [7.221, 0.748, 23.371], [3.723, 9.775, 21.984], [1.972, 3.408, 22.271], [5.387, 0.991, 19.679], [4.501, 8.191, 17.943], [7.392, 8.081, 18.298], [6.082, 3.176, 15.205], [5.472, 8.662, 22.268], [8.971, 8.664, 22.257], [3.97, 9.61, 16.445], [0.165, 2.611, 19.528], [3.257, 0.054, 18.265], [3.722, 5.994, 23.368], [1.966, 7.293, 23.738], [8.964, 2.044, 23.749], [7.218, 7.25, 21.778], [0.18, 6.38, 19.581], [4.019, 3.095, 18.471], [8.973, 4.855, 23.79], [3.721, 4.524, 21.977], [5.411, 8.223, 15.723], [8.972, 7.295, 23.728], [6.04, 6.885, 17.259], [3.718, 1.996, 21.787], [1.97, 8.661, 22.263], [2.468, 5.855, 19.184], [3.79, 5.407, 16.795], [6.981, 2.476, 17.377], [5.319, 8.69, 20.275], [7.057, 5.342, 19.921], [8.973, 10.1, 23.788], [5.472, 4.848, 23.791], [-0.266, 8.259, 19.064], [1.947, 3.732, 16.93], [6.384, 9.738, 18.935], [1.967, 10.098, 23.791], [8.773, 3.154, 20.117], [7.221, 4.527, 21.975], [0.224, 7.249, 21.774], [5.469, 2.041, 23.742], [8.97, 3.412, 22.272], [5.939, 3.661, 20.184], [7.701, 8.854, 14.286], [1.081, 5.422, 15.276], [6.19, 5.639, 15.502], [4.848, 7.321, 11.081], [7.926, 0.342, 19.365], [7.132, 5.084, 17.879], [6.522, 7.299, 14.41], [6.044, -0.107, 17.081], [8.568, 0.73, 15.381], [0.232, 4.453, 18.769], [1.935, 8.857, 16.968], [2.653, 4.753, 15.548], [3.018, 4.473, 18.205], [10.123, 2.368, 17.429], [9.985, 0.942, 16.412], [-0.346, 6.4, 17.486], [7.078, 4.147, 16.295], [6.079, 1.371, 15.74], [2.881, 9.29, 14.717], [0.9, 4.29, 10.621], [8.737, 4.192, 15.772], [4.298, 1.001, 15.668], [7.805, 7.206, 16.048], [5.388, 6.206, 19.286], [0.909, 0.63, 15.454], [1.275, 9.368, 15.321]]}, "run_times": ["melt and quench of 2 cells with the learned potential PET-MAD, 64 runs (169 atoms): 2,138 to 6,758 s each on 4 vCPUs (AMD EPYC, Intel Xeon).", "r²SCAN relaxation, 127 runs (169 atoms): 109 to 902 s each on 16 vCPUs (AMD EPYC, Intel Xeon).", "HSE06 single point, 4 runs (169 atoms): 449 to 876 s each on 16 vCPUs (AMD EPYC, Intel Xeon)."]}